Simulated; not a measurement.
{"formula": "Ti5NbSb2", "space_group": "P-4m2", "property": "electric field gradients and quadrupole couplings", "method": {"name": "r²SCAN", "program": "dft", "known_error": "In our tests on 74 crystals, none a known magnet or with a U, 83 quadrupole couplings lay typically 10% from the measured ones, but small ones can be far off, and in four salts with nearly degenerate d orbitals Fe's Mössbauer splittings were mostly 1.6 to 3 times too large."}, "notes": ["The gradients are for atoms at rest. Vzz is the tensor's principal value of largest size. A coupling is the size of eQVzz/h, for the isotope's tabulated quadrupole moment Q (Stone, IAEA, INDC(NDS)-0833, 2021). A site's number counts its element's sites in the structure's order.", "Spin–orbit coupling is left out, which can move the gradients at and beside Sb. In our tests it moved some heavy elements' by next to nothing, and Bi's in Bi₂Se₃ by over half.", "The gradients are those of the magnetic state, whose order, uneven filling of the orbitals or slight distortion can give a site a gradient or an asymmetry that the structure's symmetry forbids. Where it makes a site's atoms differ, the largest is given. An NQR line leaves out the hyperfine field of that order, which would split it.", "The remaining notes are on the crystal's structure and ground state.", "r²SCAN can give a metal moments that are too large, or that the real one lacks, and can choose the wrong order."], "caution": "Some of these results are doubtful; see the notes after them.", "values": {"sites": {"Ti1": {"Vzz_1e21_V_per_m2": -3.66, "asymmetry": 0.0, "isotope": "49Ti", "quadrupole_coupling_size_MHz": 21.8, "highest_NQR_line_MHz": 4.68}, "Ti2": {"Vzz_1e21_V_per_m2": 0.89, "asymmetry": 0.98, "isotope": "49Ti", "quadrupole_coupling_size_MHz": 5.3, "highest_NQR_line_MHz": 1.02}, "Nb": {"Vzz_1e21_V_per_m2": 2.88, "asymmetry": 0.0, "isotope": "93Nb", "quadrupole_coupling_size_MHz": 22.3, "highest_NQR_line_MHz": 3.72}, "Sb": {"Vzz_1e21_V_per_m2": 0.71, "asymmetry": 0.89, "Vzz_axis": "at right angles to c", "isotope": "121Sb", "quadrupole_coupling_size_MHz": 9.28, "highest_NQR_line_MHz": 2.5}}}, "structure": {"cell": {"a": 5.242, "c": 5.225}, "sites": [["Ti", "1a", 0, 0, 0], ["Ti", "4k", 0.2476, 0.5, 0.2591], ["Nb", "1d", 0, 0, 0.5], ["Sb", "2g", 0, 0.5, 0.7568]], "relaxed_in": "r²SCAN", "starting_structure": "a calculated one from the Open Quantum Materials Database"}, "ground_state": {"method": "r²SCAN", "program": "dft", "energy_above_hull_meV_per_atom": 0, "magnetic_order": "ferromagnetic"}, "notes_on_the_results": {"notes": ["By Löwdin's projections, Sb's p orbital along the axis of Vzz holds 1.29 electrons, and the two across it 1.28 each on average. These counts move charge from anions to cations, so they compare only between sites with like neighbours, and to about 0.03 electron. In our tests an imbalance of under 0.2 electron followed the gradient poorly.", "At Ti1, Ti2 and Nb, a coarser mesh of k-points may change the gradient by up to a quarter, or by 0.04 × 10²¹ V/m² where it is small.", "Where the asymmetry is near 1, Vzz's sign and axis say little."]}, "run_times": {"this_property": ["r²SCAN single point with electric field gradients, 2 runs (8 atoms, spin-polarised): 64 s (1,296 k-points) and 90 s (2,662 k-points) on 16 vCPUs (AMD EPYC).", "r²SCAN single point (8 atoms, 600 k-points, spin-polarised): 1.9 min on 4 vCPUs (AMD EPYC).", "Together these used 49 vCPU-minutes."]}}